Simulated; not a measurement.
{"formula": "Y2ZnS4", "space_group": "Pnma", "property": "doping limits", "method": {"name": "r²SCAN supercells of the charged native defects, at one k-point, corrected for their size, and set against HSE06's band edges", "program": "VASP 6.6.1, with our DFT code for the band edges and the permittivity, and pydefect 0.10.1 for the correction", "known_error": "Where two crystals' limits differed by 0.75 eV or more, the one with the lower value had reached the higher measured carrier density in 26 of 26 p-type pairs, mostly against three oxides, and 36 of 47 n-type ones, and in wide gaps the limits can be too hopeful by 0.7 eV or more."}, "notes": ["The limits are from vacancies of Y, Zn and S; interstitial Y, Zn and S; the antisites S on Y, S on Zn, Y on S, Y on Zn, Zn on S and Zn on Y. Net charges are in brackets, with any spin. With its electrons paired, each is taken at its usual charges, or, if it has none, at growing charges of both signs, up to one that is too great for it, and beyond 4 only as far as its ions' full charges lead. Unpaired electrons are tried where one of those states has a level for them. A listed state needn't be the defect's stable one anywhere in the gap, and at a high charge may include carriers that the host traps beside it. The supercell has 56 atoms, and its images lie 10.1 Å apart. There, at one mean-value k-point, away from Γ, VASP relaxed 125 defect structures with PBEsol, and then, with r²SCAN, each defect's best at each charge that it held. A relaxation stops, often at its first step in the second functional, once it is predicted to gain under 4 meV more in the first or 8 meV in the second, and that gain is counted. One that runs out of steps may have up to 50 meV left. The size correction (after Kumagai and Oba) uses a static permittivity of 11.8 to 14.0 by axis.", "A limit is the Fermi level at which the first of these native defects costs nothing, and says nothing of whether a dopant dissolves or is shallow.", "The remaining notes are on the crystal's structure and ground state.", "The gap in r²SCAN is typically 20 to 30% too narrow, by our tests."], "caution": "The crystal's structure or ground state is in some doubt; see the notes after the results.", "structure": {"cell": {"a": 13.518, "b": 7.892, "c": 6.306}, "sites": [["Y", "4a", 0, 0, 0], ["Y", "4c", 0.2336, 0.25, 0.4947], ["Zn", "4c", 0.4081, 0.25, 0.912], ["S", "4c", 0.0687, 0.25, 0.7414], ["S", "4c", 0.4096, 0.25, 0.2738], ["S", "8d", 0.1679, 0.5158, 0.2463]], "relaxed_in": "r²SCAN", "starting_structure": "a calculated one from the Materials Project"}, "values": {"host_band_gap_eV": 3.38, "p_type_limit_above_valence_band_eV": 0.53, "n_type_limit_below_conduction_band_eV": 0.34, "growth_for_these_limits": "the best for each doping"}, "ground_state": {"method": "r²SCAN", "program": "our DFT code", "energy_above_hull_meV_per_atom": 17, "magnetic_order": "none"}, "notes_on_the_results": {"notes": ["Aligned by the mean electrostatic potential, HSE06's valence-band top lies 0.39 eV below r²SCAN's, and its conduction-band bottom 0.21 eV above r²SCAN's, whose gap is 2.78 eV with the supercell's settings. The chemical potentials are bounded by the crystal's competing phases, calculated in our DFT code with r²SCAN at 0 K. Any lower form of its own formula is ignored. These energies put the crystal 17 meV per atom above its competing phases of other formulas, which is within the functional's error, so it is taken as level with them, which narrows the chemical potentials' range or fixes them.", "p-type limit: 0.53 eV, counted from the valence-band top into the gap. With the Fermi level there, interstitial Y (3+) costs nothing. This is with chemical potentials, counted from the elements at 0 K, of −6.02 eV for Y, −1.96 eV for Zn and 0.00 eV for S, in equilibrium with elemental S, solid Y₂S₃ (structure by analogy) and solid ZnS from the Materials Project. The limit depends on how stable solid Y₂S₃ really is, for which only a predicted structure was used.", "In that growth, with the Fermi level at the valence-band top, the formation energies, in the order in which the donors would pin it, are −1.58 eV for interstitial Y (3+), −0.78 eV for interstitial Zn (2+), −0.11 eV for Y on Zn (+), −0.06 eV for Y on S (5+), 0.15 eV for Zn on S (4+), 0.08 eV for the S vacancy (2+), 0.45 eV for S on Zn (3+, spin 1/2), 0.35 eV for S on Zn (2+), 0.83 eV for S on Zn (4+), 0.51 eV for interstitial Y (2+, spin 1/2), 1.65 eV for Y on S (4+, spin 1/2), 1.60 eV for Zn on S (3+, spin 1/2), 2.12 eV for Y on S (3+), 1.02 eV for S on Zn (+, spin 1/2), 2.31 eV for Zn on S (2+), 1.55 eV for S on Y (+), 1.65 eV for interstitial Zn (+, spin 1/2), 4.25 eV for Y on S (2+, spin 1/2), 4.80 eV for Zn on S (+, spin 1/2) and 7.18 eV for Y on S (+). Where a defect costs more at a greater charge, by these energies it never takes that charge with the Fermi level in the gap. Interstitial Y (3+) has 6 S at 2.67 to 2.85 Å and 1 Zn at 2.93 Å.", "n-type limit: 0.34 eV, counted from the conduction-band bottom into the gap. With the Fermi level there, the Zn vacancy (2−) costs nothing. This is with chemical potentials, counted from the elements at 0 K, of −3.08 eV for Y, 0.00 eV for Zn and −1.96 eV for S, in equilibrium with elemental Zn, solid Y₂S₃ (structure by analogy) and solid ZnS from the Materials Project.", "In that growth, with the Fermi level at the conduction-band bottom, the formation energies, in the order in which the acceptors would pin it, are −0.68 eV for the Zn vacancy (2−), −0.01 eV for the Y vacancy (3−), 0.38 eV for interstitial S (2−), 0.25 eV for Zn on Y (−), 2.99 eV for S on Y (5−), 3.20 eV for S on Y (4−, spin 1/2), 2.46 eV for S on Y (3−), 4.06 eV for Zn on S (4−), 2.14 eV for the Y vacancy (2−, spin 1/2), 3.32 eV for Zn on S (3−, spin 1/2), 2.89 eV for the S vacancy (2−), 3.06 eV for Zn on S (2−), 1.86 eV for the Zn vacancy (−, spin 1/2), 2.02 eV for interstitial S (−, spin 1/2), 4.12 eV for S on Y (2−, spin 1/2), 2.17 eV for the S vacancy (−, spin 1/2), 6.55 eV for Y on S (3−), 4.84 eV for Y on S (2−, spin 1/2), 2.91 eV for Zn on S (−, spin 1/2), 4.52 eV for Y on S (−) and 5.58 eV for S on Y (−). Where a defect costs more at a greater charge, by these energies it never takes that charge with the Fermi level in the gap. Around the Zn vacancy (2−), its 4 nearest S (at first 2.28 to 2.38 Å away) move about 0.1 Å outwards.", "HSE06 often falls short in a gap this wide. DD-RSH-CAM, a hybrid whose exact exchange follows the crystal's screening in r²SCAN, puts the band edges 4.0 eV apart, by our DFT code and without spin–orbit coupling. With its edges in place of HSE06's, the same defects would give a p-type limit of 0.84 eV and an n-type limit of 0.61 eV. In our tests on four oxides and nitrides, published n-type limits lay within about 0.2 eV of DD-RSH-CAM's, and three p-type ones between the two hybrids'.", "S on Y (3+) and S on Y (2+) are left out, since each doesn't hold that charge here, and takes electrons from the valence band or from distant atoms. Y on S (4−) is left out, since it doesn't hold that charge here, and gives electrons to the conduction band or to distant atoms. Whether a defect holds a charge was tested only in PBEsol or r²SCAN, so a state that is left out might be held with the Fermi level between r²SCAN's band edge and HSE06's. A hole or an electron in a wide orbital that is made of a band's own states is taken to move with that band's edge from r²SCAN to HSE06. The formation energies above include that change, which is 0.41 eV for the S vacancy (2−), 0.41 eV for Y on S (3−) and 0.21 eV for Y on S (2−, spin 1/2).", "The remaining notes are on the crystal's structure and ground state.", "Learned potentials relaxed some other structures of this formula and put them higher, and DFT didn't calculate them, so one may still be lower."]}, "run_times": {"this_property": ["Our DFT code, r²SCAN single point (28 atoms, 18 k-points): 12 s on 4 vCPUs (AMD EPYC 9R45).", "Our DFT code, HSE06 single point (28 atoms, 18 k-points): 1.9 min on 32 vCPUs (AMD EPYC).", "Our DFT code, r²SCAN single point with band energies (28 atoms, 32 k-points, bands at 4 k-points): 35 s on 4 vCPUs (Intel Xeon 6975P-C).", "Our DFT code, r²SCAN DFPT Γ-point phonons, permittivity and Born charges with their ground state (28 atoms, 24 k-points, further k-points of its own for the field's response): 6.5 min on 16 vCPUs (AMD EPYC).", "pydefect, finite-size charge corrections, 168 runs: 2 to 3 s each on 4 vCPUs, summing to 6.2 min.", "Our DFT code, r²SCAN DFPT permittivity and Born charges with their ground state (28 atoms, 24 k-points, further k-points of its own for the field's response): 3.4 min on 16 vCPUs (AMD EPYC).", "Our DFT code, RPA@r²SCAN dielectric matrix at one q-point with its ground state (28 atoms, 2 k-points, 2,806 empty bands, 100 eV screening cutoff): 2.6 min on 16 vCPUs (AMD EPYC).", "Our DFT code, DD-RSH-CAM single point (28 atoms, 18 k-points): 2.6 min on 32 vCPUs (Intel Xeon).", "Its runs, timed or not, include those on the perfect crystal, and any on an element, but not those behind its hull of competing phases."]}}